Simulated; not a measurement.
{"formula": "CaGa2As2", "space_group": "P6_3/mmc", "property": "point defect", "of": {"defect": "Se on As's site"}, "method": {"name": "DD-RSH-CAM supercell at one k-point, with the atoms held where r²SCAN left them after a search in PBEsol, and corrected for its size", "program": "VASP 6.6.1, with our DFT code for the band gap and the permittivities, and pydefect 0.10.1 for the correction", "known_error": "Seventeen donors' levels were 0.19 eV from measured ones on average, but the six deeper than 0.1 eV were 0.4 off and the worst 1.7."}, "notes": ["Only the nearest neighbours are listed, so longer bonds may be left out."], "caution": "Some of these results are doubtful; see the notes after them.", "values": {"host_band_gap_eV": 0.49}, "structure": {"cell": {"a": 3.975, "c": 16.729}, "sites": [["Ca", "2a", 0, 0, 0], ["Ga", "4f", "1/3", "2/3", 0.1769], ["As", "4f", "1/3", "2/3", 0.6153]], "relaxed_in": "r²SCAN", "starting_structure": "a guess, made by putting other elements into another crystal's structure, and relaxing or resizing it with learned potentials"}, "ground_state": {"method": "r²SCAN", "program": "our DFT code", "energy_above_hull_meV_per_atom": 0, "magnetic_order": "none"}, "notes_on_the_results": {"notes": ["Those differ slightly, which adds to the error of any difference between the runs, and can by itself fail a check.", "Charges from +1 to −1 were calculated, in a supercell of 70 atoms whose images lie 10.5 Å apart. There, at one mean-value k-point, away from Γ, VASP relaxed twelve defect structures with PBEsol, and then, with r²SCAN, the best at each charge that the defect held. A relaxation stops, often at its first step in the second functional, once it is predicted to gain under 4 meV more in the first or 8 meV in the second, and that gain is counted. One that runs out of steps may have up to 50 meV left. The size correction (after Kumagai and Oba) uses a static permittivity of 16 to 20 by axis, from our DFT code's perturbation theory with r²SCAN. That functional gives this crystal a direct gap of only 0.44 eV, so the permittivity is a rough one, from a coarse k-mesh that avoids the points of high symmetry.", "VASP then ran DD-RSH-CAM on two of the defect's structures and on the perfect cell, with the atoms held. Those are the states that were stable in r²SCAN or might become so, and the hybrid hasn't tested any other charge. The valence-band top is the perfect cell's highest level, moved by r²SCAN's step from its k-point to the true top, and the gap of 0.5 eV is DD-RSH-CAM's by our DFT code. DD-RSH-CAM's share of exact exchange falls from 100% at short range to 8% at long range, which is the inverse of the crystal's electronic permittivity, and is half way between at 0.4 Å.", "As the Fermi level rises through the gap, the defect's charge seems to go from +1 to −1. (+1/−1) isn't settled: at a charge of 0, the search for a trapped electron found only one that has at most a quarter of its orbital on any one atom, and whose depth this method can't give. Whatever that state's energy, the charges +1 and −1 cross 0.47 eV above the valence-band top and 0.01 eV below the conduction-band bottom, so the donor level is at least that deep. The charge of −1 may not be stable at all, since the state at a charge of 0 may lie lower.", "Counting from the valence-band top, the study from r²SCAN's energies, in HSE06's gap of 0.5 eV, has (+1/−1) unsettled at 0.39 eV. Not all of that study's levels are settled.", "At a charge of +1, it has 3 Ga at 2.62 to 2.66 Å and 3 Ca at 3.06 Å, where As had 3 Ga at 2.52 Å and 3 Ca at 3.00 Å. At a charge of −1, it has 2 Ga at 2.56 Å and 3 Ca at 2.92 to 2.99 Å, where As had 3 Ga at 2.52 Å and 3 Ca at 3.00 Å (of which 1 Ga is now 4.22 Å away), and one Ga atom has moved 1.6 Å away from the defect's site.", "The remaining notes are on the crystal's structure and ground state.", "In r²SCAN, a gap as narrow as this crystal's is often half the real one, or less."]}, "run_times": {"this_property": ["Our DFT code, r²SCAN DFPT permittivity and Born charges with their ground state (10 atoms, 300 k-points, further k-points of its own for the field's response): 73 s on 16 vCPUs (Intel Xeon).", "Our DFT code, RPA@r²SCAN dielectric matrix at one q-point with its ground state (10 atoms, 4 k-points, 955 empty bands, 150 eV screening cutoff): 21 s on 16 vCPUs (Intel Xeon).", "Our DFT code, DD-RSH-CAM single point (10 atoms, 98 k-points): 86 s on 16 vCPUs (Intel Xeon).", "Our DFT code, DD-RSH-CAM's screened stand-in single point with band energies, 2 runs (10 atoms, 98 k-points): 65 s (bands at 1 k-point) and 1.8 min (bands at 3 k-points) on 16 vCPUs (Intel Xeon).", "Our DFT code, r²SCAN single point (10 atoms, 72 k-points): 11 s on 4 vCPUs (Intel Xeon).", "Our DFT code, HSE06 single point with band energies, 2 runs (10 atoms, 98 k-points): 47 s (bands at 1 k-point) and 58 s (bands at 3 k-points) on 16 vCPUs (AMD EPYC).", "Our DFT code, r²SCAN single point with band energies (10 atoms, 128 k-points, bands at 4 k-points): 11 s on 4 vCPUs (Intel Xeon).", "Our DFT code, r²SCAN DFPT permittivity and Born charges with their ground state (10 atoms, 72 k-points): 87 s on 16 vCPUs (AMD EPYC).", "Our DFT code, r²SCAN DFPT Γ-point phonons with their ground state (10 atoms, 72 k-points): 12 min on 16 vCPUs (Intel Xeon).", "pydefect, finite-size charge corrections, 17 runs: 2 to 4 s each on 4 vCPUs, summing to 41 s.", "Its runs, timed or not, include those on the perfect crystal, and the semilocal search for the defect's structures."]}}